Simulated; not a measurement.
{"formula": "Rb2O2", "space_group": "Cmce", "property": "spin–orbit splittings at the band edges", "method": {"name": "r²SCAN with spin–orbit coupling", "program": "dft", "known_error": "In our tests on 11 semiconductors with no atom heavier than tellurium, r²SCAN's split-off energies were typically 5% under the measured ones (in Carrier and Wei, arXiv:cond-mat/0403409), while its gaps are usually too narrow, and its spin splittings have had only one test against measurement (Sakano et al., arXiv:1205.3005)."}, "notes": ["The bands, and so the gap, were made self-consistent with spin–orbit coupling, with no atom moved.", "The crystal has an inversion, which with time reversal keeps every level twofold, so no band's spins are split.", "Coordinates of k are in the reciprocal axes of the conventional cell.", "The remaining notes are on the crystal's structure and ground state.", "The gap in r²SCAN is typically 20 to 30% too narrow, by our tests."], "structure": {"cell": {"a": 7.074, "b": 7.307, "c": 6.82}, "sites": [["Rb", "8e", 0.25, 0.1622, 0.25], ["O", "8f", 0, 0.0827, 0.5657]], "relaxed_in": "r²SCAN", "starting_structure": "a calculated one from the Alexandria database"}, "values": {"r²SCAN_gap_without_the_coupling_eV": 2.53, "r²SCAN_gap_with_the_coupling_eV": 2.53, "valence_top_at": "Γ", "conduction_bottom_at": "near k = (0, 0.22, 0)", "valence_spin_splitting_meV": 0, "valence_spin_splitting_coefficient_α_eV_Å": 0, "conduction_spin_splitting_meV": 0, "conduction_spin_splitting_coefficient_α_eV_Å": 0}, "ground_state": {"method": "r²SCAN", "program": "dft", "energy_above_hull_meV_per_atom": 0, "magnetic_order": "none"}, "notes_on_the_results": {"notes": ["Without the coupling, neither edge is a threefold level that lies clear of the other bands, so no split-off energy is given."]}, "run_times": {"this_property": ["r²SCAN+SOC single point with band energies (8 atoms, 72 k-points, with a search for the band edges over many further k-points): 10 s on 16 vCPUs (Intel Xeon)."]}}